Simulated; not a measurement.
{"formula": "Fr2NiMnF6", "space_group": "R3m", "property": "magnetic ground state among collinear orders", "method": {"name": "r²SCAN+U (U = 2.4 eV on Ni and 1.7 eV on Mn)", "program": "dft", "known_error": "On oxides and halides with a U in our tests, it told rightly whether a magnet has a net moment or is an antiferromagnet in 158 of 184, missed measured ordered moments by 0.3 μB on average, and gave an order to 10 of 11 that really have none."}, "notes": ["The moments are spins alone, and a site's is that within a sphere whose radius is about 0.4 of its atom's shortest bond.", "A label such as Ni1 counts that element's sites, in the structure's order.", "The values with spin–orbit coupling rest on a further run, with no atom moved and the spins started along c. All the others leave it out.", "Nearly all the compounds of Fr from which the hull is built are copies of like elements' compounds, so a missing competing phase is likelier than usual.", "In our tests on five chlorides and bromides, the gap in r²SCAN with a U was up to 1.5 eV too narrow. We have tested no fluoride, whose gap may be several eV too narrow."], "caution": "Some of these results are doubtful; see the notes after them.", "values": {"magnetic_order": "ferrimagnetic", "kind_of_order_is_decided_in_this_method": true, "net_moment_μB_per_formula_unit": 2.0, "magnetisation_T": 0.13, "site_moments_μB": {"Ni1": 1.75, "Ni2": 1.74, "Mn1": -4.31, "Mn2": 4.26, "F1": 0.07, "F4": 0.06}, "with_spin_orbit": {"sizes_of_spin_moments_μB": {"Ni": 1.74, "Mn": 4.28}, "net_spin_moment_μB_per_formula_unit": 2.0}, "without_it_on_the_same_k_points": {"sizes_of_spin_moments_μB": {"Ni": 1.74, "Mn": 4.28}, "net_spin_moment_μB_per_formula_unit": 2.0}, "list_of_orders": [{"order": "the ground state's order (spins opposed in none of the Ni1–Ni2 pairs at 2.74 Å, none of the Mn2–Ni2 pairs at 2.84 Å, all of the Mn1–Ni1 pairs at 4.25 Å and all of the Mn1–Mn2 pairs at 4.28 Å)", "energy_meV_per_magnetic_atom": -14.7}, {"order": "spins opposed in all of the Ni1–Ni2 pairs at 2.74 Å, none of the Mn2–Ni2 pairs at 2.84 Å, all of the Mn1–Ni1 pairs at 4.25 Å and all of the Mn1–Mn2 pairs at 4.28 Å", "energy_meV_per_magnetic_atom": -13.4}, {"order": "spins opposed in none of the Ni1–Ni2 pairs at 2.74 Å, all of the Mn2–Ni2 pairs at 2.84 Å, all of the Mn1–Ni1 pairs at 4.25 Å and all of the Mn1–Mn2 pairs at 4.28 Å", "energy_meV_per_magnetic_atom": -13.2}, {"order": "Mn opposed to Ni (spins opposed in none of the Ni1–Ni2 pairs at 2.74 Å, all of the Mn2–Ni2 pairs at 2.84 Å, all of the Mn1–Ni1 pairs at 4.25 Å and none of the Mn1–Mn2 pairs at 4.28 Å)", "energy_meV_per_magnetic_atom": -7.8}, {"order": "parallel spins", "energy_meV_per_magnetic_atom": 0}]}, "structure": {"cell": {"a": 6.302, "c": 30.125}, "sites": [["Fr", "3a", 0, 0, 0], ["Fr", "3a", 0, 0, 0.1535], ["Fr", "3a", 0, 0, 0.4139], ["Fr", "3a", 0, 0, 0.57], ["Ni", "3a", 0, 0, 0.6927], ["Ni", "3a", 0, 0, 0.7836], ["Mn", "3a", 0, 0, 0.2862], ["Mn", "3a", 0, 0, 0.878], ["F", "9b", 0.1378, 0.8622, 0.739], ["F", "9b", 0.1699, 0.8301, 0.9121], ["F", "9b", 0.1713, 0.8287, 0.3246], ["F", "9b", 0.1929, 0.8071, 0.4933]], "relaxed_in": "r²SCAN+U (U = 2.4 eV on Ni and 1.7 eV on Mn)", "starting_structure": "a guess, made by putting other elements into another crystal's structure, with its cell estimated from like compounds, by learned potentials and a fit to DFT's volumes"}, "ground_state": {"method": "r²SCAN+U", "program": "dft", "energy_above_hull_meV_per_atom": 0}, "notes_on_the_results": {"notes": ["By their coarse meshes of k-points, the list's energies can be several meV off.", "Spins are parallel out to 2.84 Å, and opposed in all of the Mn1–Ni1 pairs at 4.25 Å and in all of the Mn1–Mn2 pairs at 4.28 Å. The pairs that F bridges at over 140° are Mn–F–Ni at 4.25 Å (179°), all opposed; and Mn–F–Mn at 4.28 Å (175°), all opposed.", "This is the lowest state found from 32 collinear starts. The list's distances and energies, per Ni or Mn atom, are from rougher runs with fewer k-points, on the structure relaxed from parallel spins. With the full k-points, and relaxed only where that promised a gain, this state lies 14.7 meV per Ni or Mn atom below parallel spins. Relaxing this order promised next to no gain, so its structure is the one to which the parallel start relaxed. The list leaves out further states, from −11.8 up."]}}